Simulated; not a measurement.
{"material": "amorphous SiO₂/largely crystalline HfO₂ with an oxide layer of 75% La and 25% Tc", "family": "dipole layers between amorphous silica and largely crystalline hafnia", "design": {"dopant": "La", "codopant": "Tc", "share": 25}, "added_cations_1e14_per_cm2": {"La": 5.44, "Tc": 1.81}, "method": "Learned potentials made this structure. NEP89 quenched the two films, and PET-MAD relaxed them, and then, with every mass set to 25 u, melted the middle of the stack at 5000 K, held it at 3200 K for 4.5 ps, cooled it to 1400 K in 9 ps and then to 100 K, and relaxed it. r²SCAN at 500 eV (PAW, Γ point, dipole correction) then relaxed it for up to 12 steps, towards 0.12 eV/Å. Atoms tagged 0 stayed where the potentials put them, and those tagged 2 moved as one body. The undoped stacks' and crystalline oxides' values were calculated beforehand in the DFT code, with the same PAW files. A threshold shift is the vacuum step of a blank, which is the same stack with a layer of HfO₂, less this stack's. In trials with Tc alone, no chain of bonds joined the silica to the hafnia in 8 of 11 cells. The shift of such a cell is that of two separate faces with the oxide between them, and not of a bonded gate stack.", "check_against_measurements": "This method missed its check: for six elements, differences between mean shifts were 0.32 V off, where 0.25 was allowed and predicting no change gives 0.44. That supports a large change's direction, and not its size. The other quantities are unchecked. No measured shift was compared for Tc.", "limits": "There is no silicon channel, gate metal or fixed charge, and the layer was put at the interface by hand. The potentials have no explicit long-range electrostatics. PET-MAD's energies favour large dipoles more than r²SCAN's do, so it probably exaggerates differences between layers. The slab's free faces can set its gap. The melt's height is fixed by an assumed volume for each oxide, which the added thickness mostly repeats.", "note": "This is one small glass. Its step scatters from glass to glass by 0.6 to 1.2 V, depending on the layer, so only the mean of many is a prediction. A state's shares are as the DFT code divides it among the atoms, and another division would give other shares.", "zero_of_the_shifts": "The blank only adds HfO₂ to HfO₂, which should shift nothing, yet its vacuum step lies 0.26 ± 0.05 V from that of the stack with no layer, for an unknown cause. So the zero of these shifts is unsure by about that much, and those from the blank were mostly more negative than the measured ones.", "threshold_shift_of_all_cells_V": {"mean": -0.511, "standard_error": 0.071, "cells": 113, "mean_from_the_stack_with_no_layer": -0.247}, "r2SCAN": {"vacuum_step_hafnia_less_silica_eV": -0.956, "slab_gap_eV": 0.9, "highest_filled_state_shares": {"Si": 0.0, "O": 0.94, "Hf": 0.06, "La": 0.0, "Tc": 0.0}, "lowest_empty_state_shares": {"Si": 0.01, "O": 0.48, "Hf": 0.0, "La": 0.02, "Tc": 0.49}, "threshold_shift_V": -0.204, "largest_force_left_eV_per_angstrom": 0.324, "dopants": {"La": {"effective_coordination_number": 5.33, "oxygen_bond_angstrom": 2.428, "share_of_its_oxygens_on_Si": 0.33, "share_of_its_oxygens_on_Hf": 0.52}, "Tc": {"effective_coordination_number": 4.29, "oxygen_bond_angstrom": 1.752, "share_of_its_oxygens_on_Si": 0.22, "share_of_its_oxygens_on_Hf": 0.11}}, "Si_O_Si_bridges": 42, "oxygens_on_one_Si": 12, "O_O_bonds": 0}, "structure_from_the_learned_potentials": {"cell_angstrom": [10.5, 10.5, 31.0], "elements": "Si Si O O Si O Si O Si Si O O O O O O Si O O Si O O Si O O O O O Si O O O O Si O O Si Si O O Si O Si Si O O Si Si O O O O O O Si O O O O O O O Si O O Si O Si Si O O Si O O O O O O Hf O Hf O O O Hf O O O O O O O Hf O O Hf O O O Hf O Hf Hf Hf Hf O Hf O Hf Hf O Hf O O O O O Hf O O Hf Hf O O Hf Hf O O O O O O O O O Hf Hf O O O Hf O Hf Hf O O O O O O O La La O La La O O O O La O La O O Tc Tc O", "tags": "010100001110000111011110010011111110011000011100010101100011100111101110222111122111211111221222111121221221211221212112212121111211122211211112111111111111111111111111", "positions_angstrom": [[4.026, 0.804, 6.428], [7.619, 2.268, 12.597], [7.85, 9.579, 5.582], [8.514, 9.632, 10.16], [6.425, 9.243, 6.34], [7.815, 1.216, 8.796], [9.622, 6.257, 6.258], [5.628, 2.714, 9.076], [3.755, 8.653, 9.794], [2.743, 2.373, 11.087], [1.496, 1.167, 18.777], [0.784, 2.546, 5.738], [5.471, 4.987, 5.789], [0.204, 5.222, 5.557], [9.85, 6.064, 7.876], [4.574, 7.741, 8.643], [7.057, 2.287, 9.778], [2.428, 9.588, 9.505], [6.724, 6.075, 7.85], [5.808, 6.704, 9.106], [10.401, 4.301, 9.953], [3.596, 3.614, 10.485], [9.222, 3.903, 10.993], [9.876, 7.841, 5.911], [8.093, 5.905, 5.748], [4.834, 9.368, 10.783], [2.8, 4.302, 5.677], [1.184, 4.244, 7.75], [8.514, 9.086, 11.665], [6.853, 1.652, 11.26], [1.349, 6.429, 9.43], [1.938, 1.757, 9.802], [5.318, 7.356, 12.677], [4.686, 4.008, 9.37], [6.554, 7.529, 10.283], [3.598, 0.368, 7.962], [8.024, 10.09, 8.706], [1.819, 6.898, 10.894], [3.508, 1.236, 11.887], [4.524, 2.376, 6.272], [1.084, 0.961, 6.041], [5.212, 10.276, 5.956], [9.383, 9.387, 6.152], [3.159, 9.116, 18.817], [9.147, 2.594, 11.972], [1.709, 3.008, 12.196], [1.238, 4.073, 6.138], [2.177, 0.593, 8.751], [4.113, 4.438, 7.929], [1.574, 9.313, 13.895], [6.049, 7.687, 5.942], [3.301, 7.411, 10.75], [2.629, 0.649, 5.56], [7.023, 9.301, 12.254], [5.874, 8.356, 11.559], [6.734, 9.429, 7.942], [9.28, 9.691, 7.757], [1.032, 0.646, 7.628], [7.94, 3.664, 9.984], [9.282, 5.082, 12.116], [10.414, 7.182, 13.606], [10.432, 10.447, 5.459], [4.257, 4.004, 6.372], [5.354, 5.361, 9.933], [6.85, 3.628, 13.035], [9.142, 6.488, 12.844], [7.656, 1.281, 13.869], [0.467, 5.274, 8.77], [0.483, 8.605, 12.976], [8.748, 7.479, 11.644], [7.983, 6.429, 13.998], [6.55, 6.152, 6.255], [5.443, 9.801, 24.729], [7.908, 8.382, 23.386], [2.893, 9.924, 24.842], [0.971, 4.233, 14.356], [3.036, 9.771, 17.367], [0.18, 1.262, 22.818], [2.986, 1.381, 17.223], [10.416, 9.952, 24.885], [9.744, 1.378, 24.532], [1.0, 4.98, 18.988], [0.157, 8.186, 22.808], [1.773, 5.562, 11.83], [9.511, 4.715, 24.399], [2.288, 6.366, 17.172], [9.131, 9.832, 21.254], [8.816, 4.373, 19.615], [2.988, 6.038, 14.072], [0.136, 4.88, 22.752], [3.004, 6.582, 24.77], [7.932, 4.53, 23.215], [4.991, 4.851, 20.772], [0.508, 3.041, 24.679], [8.377, 6.407, 24.86], [6.664, 9.986, 23.159], [9.358, 6.737, 20.494], [4.979, 5.423, 16.145], [6.586, 6.4, 21.162], [0.53, 1.268, 20.532], [5.472, 1.325, 22.923], [2.529, 6.346, 19.237], [4.148, 8.264, 24.28], [1.837, 3.037, 23.153], [5.326, 8.209, 20.562], [2.66, 8.291, 22.866], [1.549, 9.987, 23.236], [7.787, 0.574, 17.69], [4.199, 1.078, 24.533], [5.017, 1.32, 20.464], [1.31, 6.51, 21.024], [9.57, 8.057, 24.437], [0.317, 6.467, 24.741], [5.372, 8.275, 22.622], [2.738, 4.829, 22.925], [1.064, 3.105, 21.13], [5.725, 1.768, 25.541], [7.94, 2.788, 18.496], [6.298, 10.071, 21.113], [8.595, 2.987, 25.241], [6.874, 6.356, 23.342], [10.49, 4.904, 20.663], [7.983, 0.897, 23.811], [4.356, 3.013, 21.14], [4.267, 4.965, 24.434], [4.842, 4.032, 17.52], [9.342, 1.467, 19.571], [1.326, 10.027, 21.194], [9.692, 9.273, 18.884], [3.424, 3.042, 24.604], [1.785, 8.369, 19.269], [6.517, 7.564, 15.564], [7.8, 6.6, 17.528], [5.496, 6.794, 24.717], [2.678, 1.173, 23.012], [1.631, 6.491, 23.172], [7.963, 10.229, 19.702], [3.995, 9.887, 20.012], [5.956, 4.32, 25.221], [5.381, 4.943, 22.8], [0.034, 8.49, 20.566], [3.784, 4.782, 19.091], [7.719, 6.22, 19.481], [6.785, 2.835, 24.301], [4.182, 7.819, 18.602], [6.875, 1.697, 19.934], [7.009, 8.284, 19.442], [9.504, 5.912, 15.902], [0.972, 8.107, 11.505], [6.539, 2.995, 16.991], [3.06, 3.38, 16.847], [10.168, 0.444, 17.215], [5.705, 5.386, 13.706], [4.178, 0.98, 15.557], [2.482, 0.971, 13.869], [3.761, 7.413, 16.015], [6.323, 4.608, 19.166], [3.722, 3.672, 13.598], [9.006, 8.64, 15.913], [3.991, 6.623, 20.817], [0.777, 4.271, 16.796], [1.356, 1.439, 15.97], [6.486, 1.007, 15.714], [4.486, 1.824, 18.568], [9.727, 9.631, 12.62], [2.266, 4.591, 13.308], [8.222, 7.132, 15.87], [9.496, 2.803, 17.235]]}, "structure_after_r2SCAN": {"cell_angstrom": [10.5, 10.5, 31.0], "elements": "Si Si O O Si O Si O Si Si O O O O O O Si O O Si O O Si O O O O O Si O O O O Si O O Si Si O O Si O Si Si O O Si Si O O O O O O Si O O O O O O O Si O O Si O Si Si O O Si O O O O O O Hf O Hf O O O Hf O O O O O O O Hf O O Hf O O O Hf O Hf Hf Hf Hf O Hf O Hf Hf O Hf O O O O O Hf O O Hf Hf O O Hf Hf O O O O O O O O O Hf Hf O O O Hf O Hf Hf O O O O O O O La La O La La O O O O La O La O O Tc Tc O", "tags": "010100001110000111011110010011111110011000011100010101100011100111101110222111122111211111221222111121221221211221212112212121111211122211211112111111111111111111111111", "positions_angstrom": [[4.026, 0.804, 6.428], [7.552, 2.237, 12.659], [7.85, 9.579, 5.582], [8.537, 9.72, 10.174], [6.425, 9.243, 6.34], [7.815, 1.216, 8.796], [9.622, 6.257, 6.258], [5.628, 2.714, 9.076], [3.764, 8.659, 9.747], [2.746, 2.383, 11.099], [0.63, 1.436, 18.403], [0.784, 2.546, 5.738], [5.471, 4.987, 5.789], [0.204, 5.222, 5.557], [9.85, 6.064, 7.876], [4.59, 7.749, 8.6], [7.039, 2.267, 9.772], [2.422, 9.588, 9.498], [6.724, 6.075, 7.85], [5.801, 6.701, 9.094], [10.374, 4.317, 9.959], [3.65, 3.585, 10.519], [9.167, 3.889, 10.959], [9.876, 7.841, 5.911], [8.093, 5.905, 5.748], [4.847, 9.395, 10.718], [2.8, 4.302, 5.677], [1.184, 4.244, 7.75], [8.528, 9.081, 11.632], [6.799, 1.691, 11.275], [1.328, 6.487, 9.359], [1.974, 1.759, 9.802], [5.175, 7.419, 12.64], [4.694, 4.003, 9.364], [6.539, 7.512, 10.288], [3.598, 0.368, 7.962], [8.024, 10.09, 8.706], [1.837, 6.893, 10.825], [3.352, 1.267, 12.056], [4.524, 2.376, 6.272], [1.084, 0.961, 6.041], [5.212, 10.276, 5.956], [9.383, 9.387, 6.152], [2.131, 9.3, 18.57], [9.07, 2.616, 12.011], [1.601, 3.057, 12.083], [1.238, 4.073, 6.138], [2.177, 0.593, 8.751], [4.113, 4.438, 7.929], [1.426, 9.05, 14.059], [6.049, 7.687, 5.942], [3.319, 7.399, 10.679], [2.629, 0.649, 5.56], [7.039, 9.232, 12.229], [5.838, 8.362, 11.534], [6.734, 9.429, 7.942], [9.28, 9.691, 7.757], [1.032, 0.646, 7.628], [7.918, 3.637, 9.944], [9.054, 5.065, 12.053], [10.262, 7.017, 13.56], [10.432, 10.447, 5.459], [4.257, 4.004, 6.372], [5.355, 5.357, 9.921], [6.628, 3.436, 13.33], [8.95, 6.497, 12.711], [7.632, 1.138, 13.844], [0.467, 5.274, 8.77], [0.393, 8.42, 13.009], [8.868, 7.508, 11.46], [7.706, 6.656, 13.704], [6.55, 6.152, 6.255], [4.401, 9.972, 24.415], [6.867, 8.553, 23.072], [1.851, 10.096, 24.528], [0.716, 4.286, 14.165], [2.004, 9.915, 17.096], [-0.859, 1.443, 22.502], [2.245, 1.493, 16.908], [9.374, 10.123, 24.571], [8.703, 1.549, 24.218], [0.011, 5.129, 18.688], [-0.876, 8.358, 22.5], [1.739, 5.466, 11.601], [8.47, 4.886, 24.085], [1.347, 6.507, 16.863], [8.003, 9.844, 20.911], [7.822, 4.516, 19.291], [2.607, 6.207, 13.804], [-0.889, 5.024, 22.442], [1.962, 6.753, 24.456], [6.891, 4.701, 22.901], [4.0, 5.069, 20.456], [-0.534, 3.212, 24.365], [7.336, 6.579, 24.546], [5.622, 10.157, 22.845], [8.313, 6.862, 20.341], [4.209, 5.758, 15.917], [5.579, 6.646, 20.875], [-0.337, 1.472, 20.136], [4.431, 1.497, 22.609], [1.512, 6.502, 18.934], [3.106, 8.435, 23.966], [0.796, 3.208, 22.839], [4.321, 8.38, 20.24], [1.619, 8.462, 22.552], [0.507, 10.159, 22.922], [6.876, 0.802, 17.238], [3.158, 1.249, 24.219], [4.127, 1.48, 20.155], [0.28, 6.671, 20.71], [8.528, 8.228, 24.123], [-0.724, 6.639, 24.427], [4.309, 8.486, 22.302], [1.696, 5.0, 22.611], [0.097, 3.294, 20.805], [4.684, 1.939, 25.227], [7.122, 2.892, 18.168], [5.31, 10.213, 20.754], [7.553, 3.159, 24.927], [5.832, 6.527, 23.028], [9.482, 5.065, 20.359], [6.942, 1.069, 23.497], [3.47, 3.193, 20.768], [3.225, 5.136, 24.12], [3.999, 4.35, 17.234], [8.448, 1.545, 19.233], [0.247, 10.202, 20.869], [8.727, 9.428, 18.542], [2.382, 3.213, 24.289], [0.773, 8.521, 18.979], [6.249, 7.376, 15.491], [7.823, 7.01, 17.531], [4.454, 6.965, 24.402], [1.636, 1.344, 22.697], [0.589, 6.663, 22.858], [6.999, 10.361, 19.323], [2.954, 10.092, 19.745], [4.914, 4.492, 24.907], [4.349, 5.125, 22.482], [-1.007, 8.627, 20.263], [2.786, 4.947, 18.771], [6.762, 6.447, 19.198], [5.743, 3.006, 23.987], [3.177, 8.028, 18.335], [5.996, 1.84, 19.594], [5.962, 8.405, 19.002], [8.841, 5.676, 15.627], [1.054, 8.062, 11.581], [5.72, 3.339, 16.703], [2.372, 3.485, 16.461], [9.282, 0.539, 16.788], [5.55, 5.532, 13.798], [3.407, 0.979, 15.292], [1.716, 0.929, 13.654], [2.756, 7.732, 15.785], [5.323, 4.991, 18.847], [3.519, 3.812, 13.648], [8.822, 8.622, 15.589], [2.963, 6.804, 20.515], [0.065, 4.197, 16.563], [0.601, 1.583, 15.621], [5.787, 1.534, 15.195], [3.65, 1.923, 18.271], [9.747, 9.572, 12.643], [2.072, 4.659, 13.219], [7.946, 7.162, 15.776], [8.667, 2.865, 16.914]]}, "run_times": ["melt and quench of 2 cells with the learned potential PET-MAD, 64 runs (168 atoms): 2,134 to 11,784 s each on 4 vCPUs (AMD EPYC, Intel Xeon).", "r²SCAN relaxation, 128 runs (168 atoms): 155 to 1,141 s each on 16 vCPUs (AMD EPYC, Intel Xeon).", "HSE06 single point, 4 runs (168 atoms): 984 to 2,833 s each on 16 vCPUs (AMD EPYC, Intel Xeon)."]}